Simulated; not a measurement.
{"property": "XPS core-level shifts at a defect", "host": "bulk 2H-MoS₂", "formula": "MoS2", "space_group": "P6_3/mmc", "defect": "Cl on a site of S next to P on a site of S", "symbol": "Cl_S–P_S(0)", "charge": 0, "series": ["Core-level shifts of P in bulk 2H-MoS₂", "Core-level shifts of Cl in bulk 2H-MoS₂", "Core-level shifts of the host's atoms around a guest on a site of S next to P on a site of S in bulk 2H-MoS₂"], "method": "Every value is calculated by DFT, and not measured, in the plane-wave PAW program VASP 6.6.1. The cell has 120 sites, on the measured lattice (Physical Review B 65, 0921051, 2002), with one mean-value k-point, a cutoff of 320 eV and the PAW files Cl_GW, Mo_sv, P_GW and S_GW. The start is the lowest state of this charge in an earlier search of many sites, shapes and spins, in r²SCAN and HSE06. Its relaxation is in the meta-GGA r²SCAN, as a closed shell. That state's bonds, charges and core levels are used to choose at most three atoms, within 5.5 Å of the defect. On that structure, r²SCAN, the screened hybrid HSE06 and the GGA PBEsol give each one's binding energy as the difference of two total energies (ΔSCF), without and with a whole core hole. Its electron leaves the cell, the valence electrons relax, and the atoms and the other core electrons are held. The hole has no spin, and there is no spin–orbit coupling. Such an energy holds a constant of the PAW file, so only its shift is given, from a reference in the same supercell. Our own code aligns each cell with the perfect one by its far atoms' core levels, and takes out the potential of a charged defect's images, as Kumagai and Oba's point charges (Phys. Rev. B 89, 195205) in the crystal's calculated static permittivity. Bader charges are from critic2, with the smooth valence density summed in the whole density's basins, so they can differ from all-electron ones. The warm-ups start from neutral atoms' density, which in a charged cell draws a harmless warning from VASP's mixer (BRMIX).", "definitions": "A positive shift is to a higher binding energy. It's that between two peaks of one sample, with one Fermi level, in the limit of few defects. A defect that moves the Fermi level also moves all the peaks together, which isn't counted. A charged defect's own potential is counted, with no screening by free carriers or by a nearby defect of the other sign. The initial-state part is from the Kohn–Sham core level in the ground state, and the screening part is the rest, which is negative where the electrons screen the hole better than at the reference. The final state is the one that an SCF with a closed shell reached, and there are no satellites, widths or intensities. Few atoms lie beside a dilute defect, so a shift doesn't show that its peak could be seen. A small v is a vacancy.", "lab_check": "This method missed its lab check, whose mark was a mean miss of 25%. On 36 shifts of a host's atom with one or two known bonds changed, r²SCAN's mean miss was 0.63 eV, or 56% of the measured shifts' mean size (59% in HSE06 and 52% in PBEsol). Of the 34 that were measured at 0.3 eV or more, it gave 33 the right sign and 1 almost no shift, but it gave the smaller shift of Si–H in silicon the wrong sign. All are lines of O, C, Si, Ge or As, so no metal's line was checked, and none was measured at a lone defect in a bulk crystal. They are of the same bond at a surface, at an interface or in a film, where its strain, screening and charge differ. Our shift was too large in 13 of the 14 where our defect was charged (mostly O–H), and too small in 15 of the 22 where it was neutral. On 6 shifts between two forms of a guest, mostly in heavily doped or implanted samples, r²SCAN's mean miss was 2.55 eV (89%), with every sign right. Most of that miss is from two shifts in SiO₂ between forms of opposite charge, which it made about 2.5 times too large.", "known_error": "In our tests in r²SCAN, a cell about twice as large moved 35 shifts at 16 charged defects by a mean 0.02 eV (1.5% of their mean size) and at most 0.08, and 12 shifts at 6 neutral ones by a mean 0.04 eV (6%) and at most 0.15, at a deep defect in silicon. A cutoff of 600 eV with harder PAW files for the light elements moved 20 shifts by a mean 0.01 eV (0.7%). Like atoms' core levels in the perfect cells differ by up to 0.04 eV, and mostly by under 0.01, so a shift of under 0.1 eV means little. Searching 61 defects again, with three times the random moves, found a lower state at 7 of their 183 stable charges (4%).", "notes": ["In our tests on a few gas molecules, the frozen core of this PAW file for P made P 2p shifts about 8% larger than all-electron ΔSCF's in PySCF.", "In our test on one pair of gas molecules, the frozen core of this PAW file for Mo made the Mo 3d shift 7% larger than all-electron ΔSCF's in PySCF."], "lines": [{"line": "P 2p", "atom": "P1", "which": "the defect's own P", "neighbours_in_r²SCAN": "3 Mo at 2.43 Å", "Bader_charge_in_r²SCAN_e": -0.4, "against": "the line of P_S(-1) in the same crystal", "shift_eV": {"r²SCAN": 0.47, "HSE06": 0.49, "PBEsol": 0.45}, "agreement_between_methods": "The three methods agree on the sign. They span 0.04 eV, or 9% of their mean size.", "parts_in_r²SCAN_eV": {"initial_state": 0.46, "screening": 0.01}, "alignment_and_images_included_in_r²SCAN_eV": 0.26, "reference_sites_in_r²SCAN": [{"neighbours": "3 Mo at 2.44 Å", "Bader_charge_e": -0.42}]}, {"line": "Cl 2p", "atom": "Cl2", "which": "the defect's own Cl", "neighbours_in_r²SCAN": "3 Mo at 2.46 Å", "Bader_charge_in_r²SCAN_e": -0.51, "against": "the line of Cl_S(+1) in the same crystal", "shift_eV": {"r²SCAN": -0.41, "HSE06": -0.43, "PBEsol": -0.4}, "agreement_between_methods": "The three methods agree on the sign. They span 0.03 eV, or 7% of their mean size.", "parts_in_r²SCAN_eV": {"initial_state": -0.43, "screening": 0.02}, "alignment_and_images_included_in_r²SCAN_eV": -0.26, "reference_sites_in_r²SCAN": [{"neighbours": "3 Mo at 2.47 Å and 1 S at 3.15 Å", "Bader_charge_e": -0.49}]}, {"line": "Mo 3d", "atom": "Mo4", "which": "the Mo whose bonds the defect changes most, or one of several such, which is on or near a site of its own, 2.4 Å from the nearest part of the defect", "neighbours_in_r²SCAN": "4 S at 2.39 to 2.40 Å, 1 P at 2.43 Å and 1 Cl at 2.46 Å", "Bader_charge_in_r²SCAN_e": 1.15, "against": "the line of Mo in the perfect crystal", "shift_eV": {"r²SCAN": -0.09, "HSE06": -0.1, "PBEsol": -0.08}, "agreement_between_methods": "The three methods agree that it's within 0.1 eV of zero. They span 0.02 eV.", "parts_in_r²SCAN_eV": {"initial_state": -0.07, "screening": -0.02}, "alignment_and_images_included_in_r²SCAN_eV": 0.0, "reference_sites_in_r²SCAN": [{"neighbours": "6 S at 2.40 Å", "Bader_charge_e": 1.24}]}], "structure_in_r²SCAN": {"shape": "One P lies on a 3-fold site of S, with 3 Mo at 2.43 Å. One Cl lies on a 3-fold site of S, with 3 Mo at 2.46 Å. Those two atoms are 3.22 Å apart.", "largest_force_eV_per_Å": 0.02, "triplet_above_the_closed_shell_at_this_structure_and_k_point_eV": 1.21, "nearest_and_most_shifted_atoms": {"columns": "atom, x, y and z (Å from the defect's middle), Bader charge (e), and initial-state shift (eV; Cl 2p, Mo 3d, P 2p and S 2p) from its own site in the perfect crystal, or for one of the defect's own atoms from its reference", "rows": ["P1 0.000 0.001 1.609 -0.40 +0.46", "Cl2 0.000 -0.001 -1.608 -0.51 -0.43", "Mo3 -1.595 0.922 0.020 +1.16 -0.07", "Mo4 1.595 0.921 0.019 +1.15 -0.07", "Mo5 0.000 -1.842 0.020 +1.15 -0.07", "S6 -1.562 -2.734 1.593 -0.61 +0.03", "S7 1.588 2.722 1.591 -0.62 +0.03", "S8 -1.588 2.722 1.592 -0.62 +0.03", "S9 1.563 -2.734 1.593 -0.61 +0.03", "S10 3.151 0.017 1.592 -0.61 +0.03", "S11 -3.150 0.016 1.593 -0.62 +0.03", "S12 -3.188 -0.010 -1.517 -0.63 -0.02", "S13 3.189 -0.010 -1.518 -0.63 -0.02", "S14 -1.603 -2.758 -1.517 -0.63 -0.02", "S15 1.603 -2.758 -1.517 -0.63 -0.02", "S16 1.587 2.767 -1.519 -0.63 -0.02"]}, "references": {"Cl_S(+1)": "One Cl lies on a 3-fold site of S, with 3 Mo at 2.47 Å and 1 S at 3.15 Å.", "P_S(-1)": "One P lies on a 3-fold site of S, with 3 Mo at 2.44 Å."}, "primitive_cell_Å": ["3.1690 0.0000 0.0000", "-1.5845 2.7444 0.0000", "0.0000 0.0000 12.3240"], "supercell_matrix": [[4, 0, 0], [0, -1, -1], [3, 5, 0]], "nearest_image_Å": 12.7}, "run_times": ["r²SCAN relaxation in VASP, with core levels and a triplet's single point, 3 runs (120 atoms): 569 to 767 s each on 16 vCPUs (AMD EPYC, Intel Xeon).", "r²SCAN relaxation of the perfect cell in VASP, with core levels (120 atoms): 196 s on 16 vCPUs (AMD EPYC).", "r²SCAN single point in VASP, and its Bader charges in critic2, 4 runs (120 atoms): 137 to 237 s each on 16 vCPUs (AMD EPYC).", "r²SCAN single points without a core hole and with each, in VASP, from a semilocal warm-up, 5 runs (120 atoms): 275 to 626 s each on 16 vCPUs (AMD EPYC, Intel Xeon).", "HSE06 single point without a core hole, in VASP, from a semilocal warm-up, 4 runs (120 atoms): 681 to 1,398 s each on 16 vCPUs (AMD EPYC).", "HSE06 single point with a core hole, in VASP, from a semilocal warm-up, 7 runs (120 atoms): 765 to 1,873 s each on 16 vCPUs (AMD EPYC, Intel Xeon).", "PBEsol single points without a core hole and with each, in VASP, from a semilocal warm-up, 5 runs (120 atoms): 154 to 483 s each on 16 vCPUs (AMD EPYC, Intel Xeon).", "PBEsol single point without a core hole, in VASP, from a semilocal warm-up (120 atoms): 152 s on 16 vCPUs (AMD EPYC)."]}